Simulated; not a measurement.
{"formula": "Cu15Al4Ge", "space_group": "P4/mmm", "property": "relaxed structure and formation energy", "method": {"name": "r²SCAN", "program": "dft", "known_error": "On alloys and other crystals with few anions or none in our tests, it missed measured formation enthalpies by 0.05 eV per atom and volumes by 1.5% on average. Its competing phases and elements may have used any of our builds. Put on one zero, their energies agreed within 0.13 meV per atom in nine of ten, but about one magnetic run in fifty ended in another state."}, "notes": ["A learned potential took the relaxation's first steps, and DFT finished it. No distortion of lower symmetry was looked for, except any that an order of spins or orbitals brings, so the crystal may be unstable against one.", "The hull is built from a list of measured and predicted phases of these elements, in the same method. Most of those were relaxed by a learned potential and then loosely by DFT, which in a few left the potential's cell as it was.", "In our tests the cohesive energies of 22 transition metals missed by 0.4 eV per atom on average, and a compound carries its elements' errors in proportion.", "The states at the Fermi level are averaged over about 0.1 eV.", "A label such as Cu1 counts that element's sites, in the structure's order.", "The formation energy is relative to fcc Cu, fcc Al and diamond Ge.", "Our list of phases has no other structure of this formula, so none was compared."], "structure": {"cell": {"a": 3.65, "c": 18.201}, "sites": [["Cu", "1a", 0, 0, 0], ["Cu", "2e", 0, 0.5, 0.5], ["Cu", "2g", 0, 0, 0.2003], ["Cu", "2g", 0, 0, 0.4002], ["Cu", "4i", 0, 0.5, 0.1009], ["Cu", "4i", 0, 0.5, 0.3006], ["Al", "2h", 0.5, 0.5, 0.2012], ["Al", "2h", 0.5, 0.5, 0.4005], ["Ge", "1c", 0.5, 0.5, 0]], "relaxed_in": "r²SCAN", "before_relaxation": {"source": "a calculated one from the Alexandria database", "space_group": "P4/mmm", "cell": {"a": 3.672, "c": 18.635}, "sites": [["Cu", "1a", 0, 0, 0], ["Cu", "2e", 0, 0.5, 0.5], ["Cu", "2g", 0, 0, 0.1997], ["Cu", "2g", 0, 0, 0.3995], ["Cu", "4i", 0, 0.5, 0.1007], ["Cu", "4i", 0, 0.5, 0.3001], ["Al", "2h", 0.5, 0.5, 0.2002], ["Al", "2h", 0.5, 0.5, 0.3997], ["Ge", "1c", 0.5, 0.5, 0]]}}, "values": {"formation_energy_eV_per_atom": -0.145, "energy_above_hull_meV_per_atom": 18, "cohesive_energy_eV_per_atom": 3.98, "band_gap_eV": 0.0, "states_at_fermi_level_per_eV_per_atom": 0.26, "unenhanced_sommerfeld_coefficient_mJ_per_K2_per_mol_of_atoms": 0.62, "density_g_per_cm3": 7.76, "volume_Å3_per_atom": 12.13, "magnetic_order": "none", "dimensions_of_bonding": 3, "is_polar": false, "nearest_neighbours_Å": {"Cu–Al": 2.57, "Cu–Cu": 2.57, "Cu–Ge": 2.58}, "neighbours": {"Cu1": "4 Ge at 2.58 Å and 8 Cu at 2.59 Å [cuboctahedron]", "Cu2, Cu3, Cu4 and Cu6": "4 Al at 2.57 to 2.58 Å and 8 Cu at 2.57 to 2.58 Å [cuboctahedron]", "Cu5": "8 Cu (2 at 2.57, 4 at 2.58 and 2 at 2.59 Å), 2 Al at 2.58 Å and 2 Ge at 2.59 Å [cuboctahedron]", "Al1 and Al2": "12 Cu at 2.57 to 2.58 Å [cuboctahedron]", "Ge": "12 Cu (4 at 2.58 and 8 at 2.59 Å) [cuboctahedron]"}, "shortest_distances_of_other_pairs_Å": {"Al–Al": 3.62, "Ge–Ge": 3.65, "Al–Ge": 3.66}, "lowest_mixture_of_other_formulas": [{"formula": "Cu10Al3", "space_group": "P6_3/m", "share_of_atoms": 0.65, "formation_energy_eV_per_atom": -0.188, "structure_is_by_analogy": true}, {"formula": "Cu5Al", "space_group": "P-62m", "share_of_atoms": 0.3, "formation_energy_eV_per_atom": -0.137, "structure_is_from": "Alexandria"}, {"formula": "Ge", "share_of_atoms": 0.05}], "energy_above_that_mixture_meV_per_atom": 18}, "notes_on_the_results": {"notes": ["The relaxed crystal is itself among the listed phases, one from Alexandria.", "No lower state came from starting with parallel spins."]}, "run_times": {"relaxation_and_ground_state": ["The learned potential PET-MAD, first guess at the structure, which DFT may not use (20 atoms): 24 s on 4 vCPUs (Intel Xeon).", "r²SCAN single point, 5 runs (20 atoms): from 14 s (128 k-points, light settings) to 2.1 min (900 k-points) on 4 vCPUs (Intel Xeon), summing to 3.6 min.", "r²SCAN relaxation (20 atoms, 162 k-points, 5 steps): 29 s on 4 vCPUs (AMD EPYC 9R45).", "r²SCAN single point with band energies (20 atoms, 256 k-points, bands at 124 k-points): 74 s on 4 vCPUs (Intel Xeon 6975P-C).", "Together these used 23 vCPU-minutes."]}}